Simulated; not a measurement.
{"material": "amorphous SiO₂/largely crystalline HfO₂ with an oxide layer of 75% Nb and 25% Zr", "family": "dipole layers between amorphous silica and largely crystalline hafnia", "design": {"dopant": "Nb", "codopant": "Zr", "share": 25}, "added_cations_1e14_per_cm2": {"Nb": 5.44, "Zr": 1.81}, "method": "Learned potentials made this structure. NEP89 quenched the two films, and PET-MAD relaxed them, and then, with every mass set to 25 u, melted the middle of the stack at 5000 K, held it at 3200 K for 4.5 ps, cooled it to 1400 K in 9 ps and then to 100 K, and relaxed it. r²SCAN at 500 eV (PAW, Γ point, dipole correction) then relaxed it for up to 12 steps, towards 0.12 eV/Å. Atoms tagged 0 stayed where the potentials put them, and those tagged 2 moved as one body. The undoped stacks' and crystalline oxides' values were calculated beforehand in the DFT code, with the same PAW files. A threshold shift is the vacuum step of a blank, which is the same stack with a layer of HfO₂, less this stack's.", "check_against_measurements": "This method missed its check: for six elements, differences between mean shifts were 0.32 V off, where 0.25 was allowed and predicting no change gives 0.44. That supports a large change's direction, and not its size. The other quantities are unchecked. No measured shift was compared for Nb. No measured shift was compared for Zr.", "limits": "There is no silicon channel, gate metal or fixed charge, and the layer was put at the interface by hand. The potentials have no explicit long-range electrostatics. PET-MAD's energies favour large dipoles more than r²SCAN's do, so it probably exaggerates differences between layers. The slab's free faces can set its gap. The melt's height is fixed by an assumed volume for each oxide, which the added thickness mostly repeats.", "note": "This is one small glass. Its step scatters from glass to glass by 0.6 to 1.2 V, depending on the layer, so only the mean of many is a prediction. A state's shares are as the DFT code divides it among the atoms, and another division would give other shares.", "zero_of_the_shifts": "The blank only adds HfO₂ to HfO₂, which should shift nothing, yet its vacuum step lies 0.26 ± 0.05 V from that of the stack with no layer, for an unknown cause. So the zero of these shifts is unsure by about that much, and those from the blank were mostly more negative than the measured ones. This layer's mean shift is negative from the blank and positive from the stack with no layer, so the calculation doesn't show which way it moves a threshold.", "threshold_shift_of_all_cells_V": {"mean": -0.156, "standard_error": 0.06, "cells": 126, "mean_from_the_stack_with_no_layer": 0.112}, "r2SCAN": {"vacuum_step_hafnia_less_silica_eV": -1.394, "slab_gap_eV": 3.128, "highest_filled_state_shares": {"O": 0.94, "Si": 0.0, "Hf": 0.06, "Nb": 0.0, "Zr": 0.0}, "lowest_empty_state_shares": {"O": 0.32, "Si": 0.02, "Hf": 0.0, "Nb": 0.66, "Zr": 0.0}, "threshold_shift_V": 0.105, "largest_force_left_eV_per_angstrom": 0.143, "dopants": {"Nb": {"effective_coordination_number": 4.77, "oxygen_bond_angstrom": 1.924, "share_of_its_oxygens_on_Si": 0.4, "share_of_its_oxygens_on_Hf": 0.44}, "Zr": {"effective_coordination_number": 5.16, "oxygen_bond_angstrom": 2.081, "share_of_its_oxygens_on_Si": 0.18, "share_of_its_oxygens_on_Hf": 0.64}}, "Si_O_Si_bridges": 42, "oxygens_on_one_Si": 12, "O_O_bonds": 0}, "structure_from_the_learned_potentials": {"cell_angstrom": [10.5, 10.5, 29.0], "elements": "O O O Si O Si Si Si Si O O O Si O O Si O O Si O Si O O Si O Si O Si O Si O O O O O Si O O Si O Si O O O O O O Si O O O O O O O Si O Si Si Si Si O Si O O O O O Si O O O O Hf O Hf Hf O O O O O O O O O Hf Hf O O O Hf O Hf O O O O Hf O Hf O O O Hf O Hf Hf O O O O Hf Hf Hf O Hf Hf O Hf O O O Hf Hf Hf O O O Hf O Hf O O O O O O O O Hf O O O O O O O O O O Nb O Zr O Nb O O O Nb Nb O O O Nb O O Zr Nb O O", "tags": "101001111001011111000011000010001111110101010010000100011110101101010100221221221222211121211122222122112111212212211112111122121221112121111222111111111111111111111111111", "positions_angstrom": [[2.815, 5.501, 9.967], [8.64, 5.703, 7.318], [2.321, 9.828, 8.836], [5.654, 4.928, 6.508], [6.681, 10.021, 8.618], [6.045, 0.98, 8.88], [0.895, 6.28, 13.736], [2.428, 6.535, 11.17], [1.659, 4.855, 9.02], [6.353, 4.644, 7.955], [8.553, 8.902, 7.2], [0.13, 7.717, 13.826], [1.719, 0.686, 8.299], [6.515, 3.199, 14.194], [8.616, 6.167, 11.57], [8.41, 1.059, 10.405], [4.804, 0.996, 9.918], [9.711, 1.928, 10.683], [2.967, 1.622, 5.73], [2.766, 3.223, 5.419], [8.082, 9.222, 8.697], [2.188, 3.916, 7.788], [8.143, 7.863, 9.55], [1.56, 2.67, 10.708], [8.873, 7.211, 5.171], [7.969, 4.474, 8.165], [9.904, 9.843, 5.159], [2.728, 4.519, 6.373], [8.972, 3.753, 12.33], [0.227, 0.651, 5.7], [0.451, 7.987, 6.541], [4.494, 1.259, 5.237], [6.539, 4.449, 11.803], [8.949, 10.27, 9.601], [8.274, 4.412, 9.736], [2.852, 8.378, 9.139], [1.43, 1.497, 9.626], [6.323, 7.233, 11.168], [8.563, 2.838, 5.777], [3.183, 2.906, 10.843], [8.208, 5.837, 5.747], [7.224, 1.808, 9.62], [2.876, 1.287, 7.324], [5.066, 0.557, 14.555], [8.455, 3.114, 7.391], [5.592, 3.574, 5.643], [1.299, 5.989, 12.178], [9.53, 8.482, 5.987], [0.432, 0.506, 7.316], [6.58, 5.996, 5.7], [1.726, 0.815, 5.038], [1.887, 7.835, 10.345], [4.114, 5.325, 6.634], [0.811, 6.047, 8.327], [7.326, 1.817, 5.362], [7.91, 7.551, 11.134], [5.136, 9.163, 12.321], [4.138, 1.659, 11.235], [4.907, 7.973, 11.256], [1.43, 6.865, 7.075], [5.608, 3.777, 12.946], [1.761, 5.754, 5.924], [8.084, 4.674, 11.329], [0.823, 3.956, 10.06], [8.563, 4.352, 5.092], [3.8, 6.965, 11.915], [5.712, 1.647, 7.476], [4.362, 8.372, 9.762], [5.797, 2.002, 5.905], [7.909, 1.045, 12.005], [2.737, 7.598, 7.705], [9.898, 2.016, 5.396], [8.289, 3.072, 22.149], [9.763, 10.071, 23.533], [2.603, 9.668, 19.478], [9.765, 3.071, 23.533], [1.926, 8.321, 22.43], [3.097, 3.632, 15.727], [0.559, 4.819, 23.901], [3.039, 6.571, 22.146], [5.877, 2.534, 17.85], [5.76, 6.573, 21.952], [8.618, 1.322, 23.962], [3.367, 4.821, 23.96], [8.287, 6.574, 22.149], [8.49, 8.65, 12.142], [5.679, 3.064, 19.794], [0.779, 10.255, 19.253], [0.558, 8.322, 23.904], [9.608, 9.98, 15.351], [5.759, 10.071, 21.952], [4.373, 10.137, 20.125], [9.838, 4.846, 19.767], [6.04, 6.495, 19.782], [0.512, 3.07, 21.945], [5.807, 1.321, 23.908], [3.041, 3.071, 22.145], [8.618, 8.323, 23.962], [4.513, 3.07, 23.536], [7.106, 8.23, 20.33], [7.176, 1.322, 22.437], [3.366, 1.322, 23.959], [6.966, 4.732, 20.319], [4.328, 1.546, 20.136], [7.178, 4.822, 22.435], [7.285, 9.883, 13.984], [2.067, 2.109, 16.65], [7.771, 10.079, 19.561], [0.51, 10.07, 21.946], [3.653, 0.878, 17.042], [0.51, 6.572, 21.947], [8.619, 4.824, 23.961], [3.029, 6.076, 19.021], [7.174, 8.323, 22.439], [1.928, 4.82, 22.43], [1.085, 1.428, 20.229], [10.081, 6.78, 19.352], [0.716, 3.454, 19.817], [2.003, 1.283, 14.709], [4.51, 10.071, 23.536], [4.304, 7.494, 19.656], [7.043, 1.368, 15.845], [2.071, 4.764, 20.358], [6.777, 3.475, 16.276], [1.927, 1.322, 22.429], [9.763, 6.572, 23.533], [9.66, 8.984, 19.532], [5.807, 4.821, 23.906], [4.668, 4.831, 19.368], [4.51, 6.57, 23.536], [5.762, 3.07, 21.951], [9.326, 1.252, 16.37], [3.154, 6.062, 17.065], [8.574, 3.156, 17.08], [3.365, 8.321, 23.958], [5.735, 9.003, 16.144], [0.558, 1.322, 23.901], [5.817, 10.041, 18.747], [2.311, 6.315, 14.517], [7.179, 1.345, 20.343], [5.52, 0.388, 16.893], [3.038, 10.072, 22.146], [8.287, 10.072, 22.149], [5.806, 8.321, 23.911], [8.777, 1.751, 14.258], [1.107, 2.388, 12.269], [5.272, 2.226, 12.306], [0.612, 0.69, 17.503], [1.415, 7.255, 19.366], [3.177, 0.572, 11.948], [1.612, 3.438, 18.083], [9.091, 8.808, 14.031], [10.063, 6.237, 17.472], [9.824, 4.678, 16.263], [5.086, 7.01, 14.797], [1.895, 0.2, 13.323], [10.47, 5.18, 14.446], [8.019, 7.633, 15.034], [4.419, 4.608, 13.553], [6.592, 6.821, 16.052], [3.676, 5.313, 15.37], [0.04, 0.071, 12.911], [7.866, 5.24, 15.836], [8.37, 0.316, 17.893], [6.765, 1.087, 13.822], [0.207, 2.761, 15.92], [5.494, 5.075, 16.268], [4.739, 8.984, 14.273], [9.717, 2.042, 12.629], [6.742, 6.915, 17.894], [2.752, 9.212, 14.063]]}, "structure_after_r2SCAN": {"cell_angstrom": [10.5, 10.5, 29.0], "elements": "O O O Si O Si Si Si Si O O O Si O O Si O O Si O Si O O Si O Si O Si O Si O O O O O Si O O Si O Si O O O O O O Si O O O O O O O Si O Si Si Si Si O Si O O O O O Si O O O O Hf O Hf Hf O O O O O O O O O Hf Hf O O O Hf O Hf O O O O Hf O Hf O O O Hf O Hf Hf O O O O Hf Hf Hf O Hf Hf O Hf O O O Hf Hf Hf O O O Hf O Hf O O O O O O O O Hf O O O O O O O O O O Nb O Zr O Nb O O O Nb Nb O O O Nb O O Zr Nb O O", "tags": "101001111001011111000011000010001111110101010010000100011110101101010100221221221222211121211122222122112111212212211112111122121221112121111222111111111111111111111111111", "positions_angstrom": [[2.848, 5.498, 9.94], [8.64, 5.703, 7.318], [2.301, 9.829, 8.853], [5.654, 4.928, 6.508], [6.681, 10.021, 8.618], [6.083, 0.993, 8.866], [1.054, 6.32, 13.743], [2.492, 6.525, 11.157], [1.667, 4.859, 9.02], [6.353, 4.644, 7.955], [8.553, 8.902, 7.2], [0.216, 7.72, 13.761], [1.719, 0.686, 8.299], [6.512, 3.078, 14.145], [8.62, 6.142, 11.572], [8.437, 1.04, 10.407], [4.818, 1.005, 9.853], [9.735, 1.903, 10.744], [2.967, 1.622, 5.73], [2.766, 3.223, 5.419], [8.082, 9.222, 8.697], [2.188, 3.916, 7.788], [8.167, 7.843, 9.512], [1.56, 2.679, 10.7], [8.873, 7.211, 5.171], [7.969, 4.474, 8.165], [9.904, 9.843, 5.159], [2.728, 4.519, 6.373], [8.982, 3.73, 12.364], [0.227, 0.651, 5.7], [0.451, 7.987, 6.541], [4.494, 1.259, 5.237], [6.555, 4.405, 11.804], [8.973, 10.265, 9.582], [8.282, 4.392, 9.738], [2.861, 8.384, 9.129], [1.408, 1.526, 9.599], [6.354, 7.246, 11.134], [8.563, 2.838, 5.777], [3.186, 2.911, 10.804], [8.208, 5.837, 5.747], [7.271, 1.808, 9.606], [2.876, 1.287, 7.324], [5.051, 0.522, 14.464], [8.455, 3.114, 7.391], [5.592, 3.574, 5.643], [1.396, 5.958, 12.186], [9.53, 8.482, 5.987], [0.432, 0.506, 7.316], [6.58, 5.996, 5.7], [1.726, 0.815, 5.038], [1.924, 7.825, 10.349], [4.114, 5.325, 6.634], [0.811, 6.047, 8.327], [7.326, 1.817, 5.362], [7.943, 7.524, 11.089], [5.172, 9.229, 12.228], [4.131, 1.647, 11.152], [4.951, 8.015, 11.196], [1.43, 6.865, 7.075], [5.611, 3.683, 12.909], [1.761, 5.754, 5.924], [8.098, 4.642, 11.337], [0.826, 3.978, 10.073], [8.563, 4.352, 5.092], [3.866, 6.995, 11.878], [5.712, 1.647, 7.476], [4.386, 8.384, 9.706], [5.797, 2.002, 5.905], [7.904, 0.964, 11.974], [2.737, 7.598, 7.705], [9.898, 2.016, 5.396], [8.133, 3.055, 21.873], [9.607, 10.054, 23.257], [2.45, 9.845, 19.131], [9.609, 3.054, 23.257], [1.77, 8.304, 22.154], [2.957, 3.791, 15.704], [0.403, 4.802, 23.625], [2.883, 6.554, 21.87], [5.836, 2.57, 17.667], [5.604, 6.556, 21.676], [8.462, 1.305, 23.686], [3.21, 4.804, 23.684], [8.131, 6.557, 21.873], [8.549, 8.655, 12.05], [5.478, 3.095, 19.566], [0.535, 10.256, 18.931], [0.402, 8.304, 23.628], [9.506, 9.828, 15.342], [5.602, 10.054, 21.676], [4.227, 10.112, 19.807], [9.562, 4.848, 19.782], [5.94, 6.517, 19.539], [0.356, 3.053, 21.669], [5.651, 1.303, 23.632], [2.885, 3.054, 21.869], [8.462, 8.306, 23.686], [4.356, 3.053, 23.26], [6.968, 8.227, 20.101], [7.02, 1.305, 22.161], [3.209, 1.305, 23.683], [6.799, 4.727, 20.054], [4.203, 1.538, 19.91], [7.021, 4.805, 22.159], [7.214, 9.71, 13.952], [1.974, 2.122, 16.358], [7.686, 10.08, 19.416], [0.354, 10.053, 21.67], [3.545, 1.066, 16.972], [0.354, 6.554, 21.671], [8.463, 4.806, 23.685], [2.923, 6.228, 18.892], [7.018, 8.305, 22.163], [1.772, 4.802, 22.154], [0.815, 1.441, 19.88], [10.103, 6.787, 19.434], [0.391, 3.47, 19.563], [2.327, 1.334, 14.504], [4.354, 10.053, 23.26], [4.243, 7.636, 19.451], [7.073, 1.214, 15.851], [1.824, 4.754, 20.011], [6.909, 3.35, 16.177], [1.771, 1.304, 22.153], [9.607, 6.554, 23.257], [9.528, 8.793, 19.422], [5.651, 4.803, 23.63], [4.47, 4.906, 19.23], [4.354, 6.552, 23.26], [5.606, 3.053, 21.675], [9.385, 1.165, 16.231], [3.259, 6.191, 16.964], [8.723, 3.032, 16.981], [3.209, 8.304, 23.682], [5.409, 9.027, 16.069], [0.402, 1.305, 23.625], [5.817, 10.115, 18.502], [2.515, 6.482, 14.424], [7.058, 1.358, 20.109], [5.335, 0.422, 16.672], [2.882, 10.054, 21.87], [8.131, 10.055, 21.873], [5.65, 8.304, 23.635], [8.654, 1.598, 14.195], [1.141, 2.362, 12.259], [5.261, 2.17, 12.234], [0.725, 0.621, 17.12], [1.425, 7.468, 19.499], [3.16, 0.515, 11.772], [0.958, 3.507, 17.628], [9.133, 8.732, 13.934], [10.263, 6.153, 17.542], [10.071, 4.572, 16.324], [5.307, 6.902, 14.638], [1.962, 0.196, 13.208], [10.719, 5.226, 14.554], [8.112, 7.467, 14.854], [4.417, 4.517, 13.512], [6.766, 6.585, 15.9], [3.766, 5.349, 15.297], [0.059, 0.09, 12.979], [8.02, 5.112, 15.821], [8.892, 0.391, 18.098], [6.775, 0.937, 13.744], [0.171, 2.534, 15.343], [5.585, 4.943, 16.138], [4.737, 8.857, 14.195], [9.747, 2.023, 12.677], [6.78, 6.914, 17.706], [2.759, 9.196, 13.936]]}, "run_times": ["melt and quench of 2 cells with the learned potential PET-MAD, 64 runs (171 atoms): 4,089 to 6,558 s each on 4 vCPUs (AMD EPYC).", "r²SCAN relaxation, 128 runs (171 atoms): 105 to 1,025 s each on 16 vCPUs (AMD EPYC, Intel Xeon).", "HSE06 single point, 4 runs (171 atoms): 503 to 756 s each on 16 vCPUs (AMD EPYC)."]}